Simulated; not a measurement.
{"formula": "Ba3Au2P4", "space_group": "C2/m", "property": "Mössbauer parameters", "of": {"nucleus": "197Au"}, "method": {"name": "r²SCAN+rVV10", "program": "dft", "known_error": "Those of linear gold(I) were 11 to 38% too small, and those of square-planar gold(III) up to 1.9 mm/s off, most of all where the measured one is near zero."}, "notes": ["Spin–orbit coupling is left out, which can move the gradients at and beside Au. In our tests it moved some heavy elements' by next to nothing, and Bi's in Bi₂Se₃ by over half.", "The line was fitted to shifts from −1.47 to +2.45 mm/s, so one outside that range may be further off."], "structure": {"cell": {"a": 11.79, "b": 4.41, "c": 8.556, "beta": 93.83}, "sites": [["Ba", "2a", 0, 0, 0], ["Ba", "4i", 0.3349, 0, 0.3281], ["Au", "4i", 0.3891, 0, 0.7242], ["P", "4i", 0.0597, 0, 0.3999], ["P", "4i", 0.2759, 0, 0.9558]], "relaxed_in": "r²SCAN+rVV10", "starting_structure": "a calculated one from the Alexandria database"}, "values": {"sites": {"Au": {"isomer_shift_mm_per_s": null, "quadrupole_splitting_mm_per_s": 4.16, "Vzz_1e21_V_per_m2": 39.1, "asymmetry": 0.15, "Vzz_axis": "at 88° to its shortest bond (to P)"}}}, "ground_state": {"method": "r²SCAN+rVV10", "program": "dft", "energy_above_hull_meV_per_atom": 88, "magnetic_order": "none"}, "notes_on_the_results": {"notes": ["The parameters are for atoms at rest. Velocities are for the γ ray of 77.3 keV. The splitting has the sign of eQVzz, for the ground level's tabulated quadrupole moment Q of +547 mb (Stone, IAEA, INDC(NDS)-0833, 2021).", "At Au the isomer shift comes out as +2.95 mm/s.", "By Löwdin's projections in the DFT code, Au's d orbitals hold 9.61 electrons, and dxy + dx²−y² − (dxz + dyz)/2 − dz² is −0.05, with z along the axis of Vzz. These counts move charge from anions to cations, so they compare only between sites with like neighbours, and to about 0.03 electron. A positive imbalance makes Vzz more positive, but uneven p orbitals, which aren't counted, often outweigh it.", "The isomer shift is against a source in Pt, from the density at the nucleus by a straight line that is fitted to the measured shifts of 12 sites. It misses those by nearly a fifth of their range, so the shift isn't given as a value."]}, "run_times": {"this_property": ["r²SCAN+rVV10 single point with electric field gradients (9 atoms, 1,920 k-points): 46 s on 16 vCPUs (Intel Xeon).", "r²SCAN+rVV10 single point with electric field gradients on a coarser k-mesh as a check (9 atoms, 810 k-points): 63 s on 4 vCPUs (Intel Xeon).", "r²SCAN+rVV10 single point (9 atoms, 432 k-points): 17 s on 16 vCPUs (Intel Xeon).", "Together these used 21 vCPU-minutes."]}}